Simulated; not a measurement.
{"formula": "Rb2NaAlF6", "space_group": "Fm-3m", "property": "elastic stiffness", "method": {"name": "r²SCAN, from the stresses under strains of about 1% with the atoms relaxed, at 0 K", "program": "dft", "known_error": "In our tests of r²SCAN on semiconductors and insulators without moments, the bulk modulus was typically 6% from the measured one (167 crystals), and the shear modulus 4%, mostly too high (57)."}, "notes": ["The constants are the independent ones, in Voigt's notation.", "The first three moduli are a polycrystal's, as Hill's means of Reuss's and Voigt's bounds, and they give the sound speeds and the Debye temperature. The hydrostatic bulk modulus is a single crystal's, in the limit of zero pressure. The minimum conductivity is Cahill's estimate of what vibrations alone would carry in the same solid fully disordered, at high temperature, and isn't the crystal's.", "An elastically stable crystal can still have unstable vibrations.", "The remaining notes are on the crystal's structure and ground state.", "The gap of a halide in r²SCAN is typically 25 to 35% too narrow, by our tests."], "values": {"bulk_modulus_GPa": 50.4, "shear_modulus_GPa": 30.0, "young_modulus_GPa": 75.2, "poisson_ratio": 0.25, "elastically_stable": true, "elastic_constants_GPa": {"C11": 86.3, "C12": 32.5, "C44": 32.3}, "density_g_per_cm3": 3.93, "hydrostatic_bulk_modulus_GPa": 50.4, "bulk_modulus_bounds_GPa": [50.4, 50.4], "shear_modulus_bounds_GPa": [30.0, 30.1], "universal_anisotropy_index": 0.03, "bulk_over_shear_modulus": 1.68, "young_moduli_along_x_y_z_GPa": [68.5, 68.5, 68.5], "linear_compressibilities_along_x_y_z_per_TPa": [6.61, 6.61, 6.61], "longitudinal_sound_speed_km_per_s": 4.8, "transverse_sound_speed_km_per_s": 2.76, "mean_sound_speed_km_per_s": 3.07, "debye_temperature_K": 378, "minimum_lattice_thermal_conductivity_W_per_m_K": 0.98}, "structure": {"cell": {"a": 8.271}, "sites": [["Rb", "8c", 0.25, 0.25, 0.25], ["Na", "4a", 0, 0, 0], ["Al", "4b", 0.5, 0.5, 0.5], ["F", "24e", 0.2794, 0, 0]], "relaxed_in": "r²SCAN", "starting_structure": "a calculated one from the Materials Project"}, "ground_state": {"method": "r²SCAN", "program": "dft", "energy_above_hull_meV_per_atom": 0, "magnetic_order": "none"}, "run_times": {"this_property": ["r²SCAN relaxation in a fixed cell for the elastic constants, 2 runs (10 atoms, 5×5×5 k-mesh): 7 s (3 steps) and 16 s (4 steps) on 4 vCPUs."]}}